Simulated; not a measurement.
{"formula": "LuPb3", "space_group": "Pm-3m", "property": "plasma frequency and Fermi velocity", "method": {"name": "r²SCAN", "program": "The DFT code and BoltzTraP2 26.3.1", "known_error": "In our tests on 28 metals, its plasma frequencies missed the measured ones by 13% in the median and were mostly too high, most of all in the magnets Fe and FeSn, at 1.7 and 2.6 times the measured."}, "notes": ["BoltzTraP2 interpolated the bands from 1120 irreducible k-points. The sums over the Fermi surface are at 300 K, without spin–orbit coupling. The plasma frequency is Drude's, unscreened. All electrons are taken to have one mean free path λ, which isn't calculated. Correlations that make electrons heavier are left out.", "The remaining notes are on the crystal's structure and ground state.", "The measured crystal that matches it was made under high pressure, and may be only metastable at normal pressure."], "structure": {"cell": {"a": 4.826}, "sites": [["Lu", "1a", 0, 0, 0], ["Pb", "3c", 0, 0.5, 0.5]], "relaxed_in": "r²SCAN", "starting_structure": "a measured one from the Crystallography Open Database"}, "values": {"plasma_frequency_eV": 7.15, "rms_fermi_velocity_1e5_m_per_s": 9.83, "resistivity_times_mean_free_path_1e-16_ohm_m2": 10.1}, "ground_state": {"method": "r²SCAN", "program": "dft", "energy_above_hull_meV_per_atom": 42, "magnetic_order": "none"}, "notes_on_the_results": {"notes": ["On their own k-mesh, these sums have 0.57 states per eV and atom at the Fermi level."]}, "run_times": {"this_property": ["r²SCAN single point with band energies, 8 runs (4 atoms, 500 k-points): from 6 s (bands at 40 k-points) to 16 s (bands at 320 k-points) on 4 vCPUs (AMD EPYC), summing to 1.7 min.", "r²SCAN single point with band energies (4 atoms, 500 k-points, bands at 1,120 k-points): 16 s on 16 vCPUs (AMD EPYC).", "BoltzTraP2, band interpolation and Boltzmann transport, 5 runs (4 atoms): from 9 s (4 bands, 85 irreducible k-points) to 23 s (4 bands, 1,120 irreducible k-points) on 4 vCPUs (Intel Xeon), summing to 63 s.", "Together these used 15 vCPU-minutes."]}}